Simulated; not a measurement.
{"formula": "In3SbS2", "space_group": "Pmn2_1", "property": "lattice thermal conductivity", "of": {"temperature_K": 600}, "method": {"name": "the phonons' Boltzmann equation with three-phonon, four-phonon and isotope scattering but none by electrons, and wave-like tunnelling between branches, on forces from r²SCAN+rVV10", "program": "The DFT code, phono3py 4.13 and FourPhonon 1.3, with our own scripts for the force constants", "known_error": "In our tests near 300 K, some in PBEsol, crystals that were too anharmonic for this method or had imaginary modes came out at 0.3 to 4 times the measured value."}, "notes": ["The crystal is taken as perfectly ordered, and any mixing of its elements on one kind of site, as in a solid solution, would usually lower the conductivity, and greatly if their masses differ widely.", "An element's sites are numbered in the order in which the structure lists them.", "The supercells' electrons are smeared by 0.2 eV, which weakens any anomaly that comes from the Fermi surface.", "Wavevectors q are in the reciprocal axes of the conventional cell.", "The values leave out spin–orbit coupling."], "caution": "Some of these results are doubtful; see the notes after them.", "values": {"conductivity_W_per_m_K": null}, "structure": {"cell": {"a": 4.13, "b": 17.005, "c": 4.192}, "sites": [["In", "2a", 0, 0.0777, 0], ["In", "2a", 0, 0.4223, 0.0525], ["In", "2a", 0, 0.7422, 0.0868], ["Sb", "2a", 0, 0.2458, 0.091], ["S", "2a", 0, 0.5788, 0.0844], ["S", "2a", 0, 0.9282, 0.0879]], "relaxed_in": "r²SCAN+rVV10", "starting_structure": "a calculated one from the Alexandria database"}, "ground_state": {"method": "r²SCAN+rVV10", "program": "dft", "energy_above_hull_meV_per_atom": 101, "magnetic_order": "none"}, "notes_on_the_results": {"notes": ["The conductivity isn't settled, since in displacements as large as thermal motion's at 600 K the cubic forces are 37.1% of the harmonic ones, and we trust force constants of the lattice at rest only up to 30%. The fitted force constants give no imaginary phonon.", "Its phonons' widths are on average 45.8% of their frequencies, counting none as over 100%, where we trust this perturbation theory only up to 8%. Without four-phonon scattering, whose calculated rates are unsure once they are so high, the mean width would be 21.9%. The solution itself came to 0.35 W/(m K), as a mean over directions. That and the figures below may be far off, and count as no values. In our tests, crystals that were too anharmonic mostly came out at 0.4 to 0.9 times their measured conductivities, but CuI at 4 times. The force constants were fitted to the forces in 118 randomly displaced supercells, without the long-range forces of Born charges, which need a gap.", "By direction, the solution came to 0.37 W/(m K) along a, 0.34 along b and 0.33 along c.", "In r²SCAN+rVV10 the crystal has no gap, or one of under 0.1 eV. Heat that electrons carry, which is most of a good metal's, is left out, and so is their scattering of phonons. In our test, InAs, InSb and black phosphorus, whose calculated gaps are under 0.1 eV, came within 13% of their measured conductivities. Cu, TiC and θ-TaN came within 15% of the lattice's part in published calculations that have that scattering, but W was 4 times as high. Al was about 2 to 3.5 times as high as published even without it. TiN, HfN, TaC and NbC, which were checked for their high values, were 4 to 9 times as high as published lattice parts.", "The heat capacity is 1.67 MJ/(m³ K). In displacements as large as classical thermal motion's, the cubic forces are 37% of the harmonic ones. The strongest bonds set that figure, which says little of a loosely held atom. Over all the modes, most of which carry little heat, the phonons' widths are on average 45.8% of their frequencies, and would be 21.9% without four-phonon scattering. Four-phonon collisions make 50% of the scattering of those that carry the heat.", "Half of the heat is carried by phonons below 72 cm⁻¹, and nine tenths below 160, in a spectrum that reaches 254. Half is carried by free paths of over 0.44 nm, in modes that hold 5.5% of the heat capacity. Half is carried by phonons that are faster than 1.6 km/s, and half by those that live longer than 0.26 ps. These medians follow whichever modes still carry the heat, so more scattering can raise them.", "By frequency, in steps of 20 cm⁻¹ from zero, the shares of the heat are 14, 12, 10, 22, 15, 8, 4, 5, 5 and 3%, with 3% above 200. By branch, counted from the lowest at each wavevector, the first 6 carry 8, 11, 3, 1, 3 and 2%, and the other 30 together 72%.", "These are the 8 modes with the largest shares of the heat on this mesh of 765 wavevectors, each with its number of equivalent wavevectors, its frequency, speed and lifetime, and their joint share: branch 1 at q = (0, 1/3, 0), ×2, 11 cm⁻¹, 1.6 km/s, 11 ps, 2.4%; branch 2 at q = (1/17, 0, 1/15), ×4, 13 cm⁻¹, 1.8 km/s, 7.3 ps, 2.2%; branch 2 at q = (1/17, 0, 0), ×2, 8 cm⁻¹, 1.7 km/s, 14 ps, 2.0%; branch 2 at q = (2/17, 0, 1/15), ×4, 19 cm⁻¹, 1.7 km/s, 3.7 ps, 0.9%; branch 2 at q = (1/17, 0, 2/15), ×4, 21 cm⁻¹, 1.7 km/s, 3.0 ps, 0.7%; branch 2 at q = (0, 1/3, 0), ×2, 12 cm⁻¹, 1.7 km/s, 2.9 ps, 0.6%; branch 2 at q = (0, 0, 1/15), ×2, 10 cm⁻¹, 1.8 km/s, 3.0 ps, 0.6%; branch 2 at q = (2/17, 0, 0), ×2, 17 cm⁻¹, 1.8 km/s, 4.4 ps, 0.5%. The modes nearest Γ also stand for the longer waves that the mesh misses, so their shares, and those of the lowest frequencies, depend on the mesh. The four-phonon rates are sampled at random, so the lifetime and share of a mode that is scattered mostly that way can be far off.", "It would be 50% higher without four-phonon scattering, the same with one isotope of each element, and 1% lower by relaxation times, which treat every collision as resisting the flow. Tunnelling between modes gives 66% of it, or 0.23 W/(m K), which is left out of the shares of the heat above. In grains of 100 nm, whose walls scatter every phonon, it is 0.34 W/(m K), or 97% as much. That includes 0.23 W/(m K) of tunnelling, which was calculated again with the walls' scattering added to the modes' widths. Of the heat in those grains, tunnelling aside, half is carried below 73 cm⁻¹ and nine tenths below 162, and the lowest three branches carry 21%. With tunnelling, the conductivity within such a grain is 0.36 W/(m K) along a, 0.34 along b and 0.33 along c. Tunnelling isn't calculated again for the mean values without four-phonon scattering and with one isotope of each element, but is held at 0.23 W/(m K).", "By the fitted force constants, the lowest optical mode at Γ is 24 cm⁻¹, moving the atoms mostly along c, with 93% of its kinetic energy on In (64% on In2 and 26% on In1); and the lowest mode of the waves that double the cell, at q = (0, 1/2, 0), is 16 cm⁻¹, moving the atoms mostly along a, with 65% of its kinetic energy on In (45% on In1 and 20% on In3), 23% on Sb and 11% on S (11% on S2). Under 40 cm⁻¹ the fit can be off by tens of cm⁻¹, and can hide a weak instability. A mode can be low because its atoms are heavy, so these shares needn't show which atom is held most loosely.", "At 600 K its phonons are strongly damped. Heat then also shifts their frequencies, which is left out, and can change the value by a third or more.", "A separate calculation of its harmonic spectrum, by frozen waves, found no imaginary mode at its own wavevectors."]}, "run_times": {"this_property": ["Drawing of randomly displaced supercells: 2 s on 4 vCPUs (AMD EPYC).", "r²SCAN+rVV10 single point, 122 runs: from 21 s (36 atoms, 30 k-points) to 73 s (60 atoms, 36 k-points) on 16 vCPUs (AMD EPYC), summing to 85 min.", "phono3py and FourPhonon, phonon Boltzmann transport with three-phonon scattering and randomly sampled four-phonon processes, after a fit of force constants to given forces (12 atoms, 765 three-phonon q-points): 5.7 min on 16 vCPUs (AMD EPYC).", "Together these used 24 vCPU-hours."]}}